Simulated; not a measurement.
{"formula": "CuRhSnS4", "space_group": "Imma", "property": "elastic stiffness", "method": {"name": "r²SCAN, from the stresses under strains of about 1% with the atoms relaxed, at 0 K", "program": "dft", "known_error": "In our tests of r²SCAN on semiconductors and insulators without moments, the bulk modulus was typically 6% from the measured one (167 crystals), and the shear modulus 4%, mostly too high (57)."}, "notes": ["The constants are the independent ones, in Voigt's notation, with x along a and y in the plane of a and b.", "The first three moduli are a polycrystal's, as Hill's means of Reuss's and Voigt's bounds, and they give the sound speeds and the Debye temperature. The hydrostatic bulk modulus is a single crystal's, in the limit of zero pressure. The minimum conductivity is Cahill's estimate of what vibrations alone would carry in the same solid fully disordered, at high temperature, and isn't the crystal's.", "An elastically stable crystal can still have unstable vibrations.", "The values leave out spin–orbit coupling.", "The remaining notes are on the crystal's structure and ground state.", "r²SCAN puts Cu's and Ag's filled d levels too high, so such a compound's gap is typically 0.6 to 1.1 eV too narrow, and can close."], "values": {"bulk_modulus_GPa": 95.9, "shear_modulus_GPa": 48.3, "young_modulus_GPa": 124, "poisson_ratio": 0.28, "elastically_stable": true, "elastic_constants_GPa": {"C11": 168, "C12": 52.8, "C13": 71.3, "C22": 162, "C23": 68.3, "C33": 149, "C44": 54.3, "C55": 56.9, "C66": 38.8}, "density_g_per_cm3": 5.25, "hydrostatic_bulk_modulus_GPa": 95.9, "bulk_modulus_bounds_GPa": [95.9, 95.9], "shear_modulus_bounds_GPa": [47.6, 49.1], "universal_anisotropy_index": 0.15, "bulk_over_shear_modulus": 1.98, "young_moduli_along_x_y_z_GPa": [130, 127, 104], "linear_compressibilities_along_x_y_z_per_TPa": [3.35, 3.63, 3.46], "longitudinal_sound_speed_km_per_s": 5.53, "transverse_sound_speed_km_per_s": 3.03, "mean_sound_speed_km_per_s": 3.38, "debye_temperature_K": 380, "minimum_lattice_thermal_conductivity_W_per_m_K": 0.92}, "structure": {"cell": {"a": 7.175, "b": 7.209, "c": 10.108}, "sites": [["Cu", "4e", 0, 0.25, 0.6304], ["Rh", "4c", 0.25, 0.25, 0.25], ["Sn", "4a", 0, 0, 0], ["S", "8h", 0, 0.0265, 0.2498], ["S", "8i", 0.2487, 0.25, 0.4864]], "relaxed_in": "r²SCAN", "starting_structure": "a calculated one from the Alexandria database"}, "ground_state": {"method": "r²SCAN", "program": "dft", "energy_above_hull_meV_per_atom": 0, "magnetic_order": "none"}, "run_times": {"this_property": ["r²SCAN relaxation in a fixed cell for the elastic constants, 7 runs (14 atoms, 192 k-points): from 13 s (2 steps) to 41 s (5 steps) on 16 vCPUs (AMD EPYC), summing to 2.8 min."]}}